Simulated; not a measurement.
{"formula": "Ti4MoCo5", "space_group": "P4/mmm", "property": "relaxed structure and formation energy", "method": {"name": "r²SCAN", "program": "dft", "known_error": "On magnetic metals in our tests, it missed measured formation enthalpies by 0.08 eV per atom and volumes by 2% on average. Its competing phases and elements may have used any of our builds. Put on one zero, their energies agreed within 0.13 meV per atom in nine of ten, but about one magnetic run in fifty ended in another state."}, "notes": ["A learned potential took the relaxation's first steps, and DFT finished it. No distortion of lower symmetry was looked for, except any that an order of spins or orbitals brings, so the crystal may be unstable against one.", "The hull is built from a list of measured and predicted phases of these elements, in the same method. Most of those were relaxed by a learned potential and then loosely by DFT, which in a few left the potential's cell as it was.", "In our tests the cohesive energies of 22 transition metals missed by 0.4 eV per atom on average, and a compound carries its elements' errors in proportion.", "The states at the Fermi level are averaged over about 0.1 eV.", "A label such as Ti1 counts that element's sites, in the structure's order.", "The formation energy is relative to ω-Ti (lower in r²SCAN than its usual form), bcc Mo and ferromagnetic fcc Co (lower in r²SCAN than its usual form).", "Our list of phases has no other structure of this formula, so none was compared.", "r²SCAN puts the magnetic metals Cr, Fe and Co too low in energy beside many of their compounds, so one that has been made can seem unstable, most of all where that element is among its competing phases. In our tests, the formation energies of CoSb, Co₂P, Zr₂Co, HfCo₂, FeGe, FeSi and Cr₃Si lay about 0.1 to 0.2 eV per atom above measured ones, but those of Pt's alloys with Cr or Fe (CrPt₃, FePt, FePt₃ and Fe₃Pt) lay about as far below.", "r²SCAN can give a metal moments that are too large, or that the real one lacks, and can choose the wrong order."], "values": {"formation_energy_eV_per_atom": -0.294, "energy_above_hull_meV_per_atom": 32, "cohesive_energy_eV_per_atom": 5.09, "band_gap_eV": 0.0, "states_at_fermi_level_per_eV_per_atom": 0.56, "unenhanced_sommerfeld_coefficient_mJ_per_K2_per_mol_of_atoms": 1.32, "density_g_per_cm3": 7.23, "volume_Å3_per_atom": 13.37, "magnetic_order": "ferromagnetic", "kind_of_order_is_decided_in_this_method": true, "net_moment_μB_per_formula_unit": 6.18, "dimensions_of_bonding": 3, "is_polar": false, "nearest_neighbours_Å": {"Ti–Co": 2.58, "Mo–Co": 2.6}, "neighbours": {"Ti1": "8 Co (4 at 2.58 and 4 at 2.59 Å), 5 Ti (1 at 2.98 and 4 at 3.00 Å) and 1 Mo at 2.98 Å", "Ti2": "8 Co (4 at 2.59 and 4 at 2.60 Å) and 6 Ti (2 at 2.98 and 4 at 3.00 Å)", "Mo": "8 Co at 2.60 Å, 2 Ti at 2.98 Å and 4 Mo at 3.00 Å", "Co1": "8 Ti at 2.59 Å and 6 Co (2 at 2.99 and 4 at 3.00 Å)", "Co2": "4 Ti at 2.59 Å, 4 Mo at 2.60 Å and 6 Co (1 at 2.96 and 5 at 3.00 Å)", "Co3": "8 Ti (4 at 2.58 and 4 at 2.60 Å) and 6 Co (1 at 2.96, 1 at 2.99 and 4 at 3.00 Å)"}, "lowest_mixture_of_other_formulas": [{"formula": "TiCo", "space_group": "Pm-3m", "share_of_atoms": 0.8, "formation_energy_eV_per_atom": -0.408, "structure_is_from": "the Materials Project"}, {"formula": "Co", "share_of_atoms": 0.1}, {"formula": "Mo", "share_of_atoms": 0.1}], "energy_above_that_mixture_meV_per_atom": 32}, "structure": {"cell": {"a": 2.996, "c": 14.894}, "sites": [["Ti", "2g", 0, 0, 0.2001], ["Ti", "2g", 0, 0, 0.3999], ["Mo", "1a", 0, 0, 0], ["Co", "1d", 0.5, 0.5, 0.5], ["Co", "2h", 0.5, 0.5, 0.1006], ["Co", "2h", 0.5, 0.5, 0.299]], "relaxed_in": "r²SCAN", "before_relaxation": {"source": "a calculated one from the Alexandria database", "space_group": "P4/mmm", "cell": {"a": 2.864, "c": 15.953}, "sites": [["Ti", "2g", 0, 0, 0.2037], ["Ti", "2g", 0, 0, 0.4011], ["Mo", "1a", 0, 0, 0], ["Co", "1d", 0.5, 0.5, 0.5], ["Co", "2h", 0.5, 0.5, 0.1099], ["Co", "2h", 0.5, 0.5, 0.2995]]}}, "run_times": {"relaxation_and_ground_state": ["The learned potential PET-OMat, first guess at the structure, which DFT may not use (10 atoms): 12 s on 4 vCPUs (AMD EPYC).", "r²SCAN single point, 13 runs (10 atoms): from 12 s (64 k-points, spin-polarised) to 41 s (676 k-points, spin-polarised) on 4 vCPUs (AMD EPYC), summing to 4.4 min.", "r²SCAN single point, 21 runs (spin-polarised, light settings): from 12 s (20 atoms, 162 k-points) to 51 s (40 atoms, 128 k-points) on 16 vCPUs, summing to 6.8 min.", "r²SCAN relaxation, 3 runs (spin-polarised): from 12 s (10 atoms, 324 k-points, 5 steps) to 60 s (20 atoms, 243 k-points, 6 steps) on 16 vCPUs, summing to 90 s.", "r²SCAN single point with band energies (10 atoms, 676 k-points, bands at 169 k-points, spin-polarised): 22 s on 16 vCPUs (AMD EPYC).", "Together these used 2.6 vCPU-hours."]}}